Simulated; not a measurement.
{"material": "amorphous Ti₇₄Nb₂₀Bi₆ oxide", "nominal_atomic_percent": {"Bi": 1.95, "Nb": 6.51, "O": 67.43, "Ti": 24.1}, "how_its_cells_were_made": "The learned potential PET-MAD-S 1.6 cooled 6 melts of about 99 atoms (starting temperature 2900 to 3200 K) at 64 to 71 K/ps, with its pressure corrected to DFT's, to 45% of their starting temperature, and then to 300 K in a few ps. VASP, in r²SCAN+rVV10 without spin, then relaxed each glass's atoms and volume at 0 K. Springs kept the hot anions from pairing. So fast a quench leaves more disorder than a real glass has, and the composition may really crystallise or unmix.", "cell": "Number 5 of 6. One cell's values scatter about the glass's.", "atoms_in_the_cell": {"Bi": 2, "Nb": 6, "O": 66, "Ti": 24}, "structure": {"method": "A learned potential's quench, last relaxed in r²SCAN+rVV10 by our DFT code.", "cubic_cell_side_angstrom": 10.572, "positions_angstrom": {"Bi": [[3.46, 2.81, 2.89], [1.61, 2.83, 8.94]], "Nb": [[2.94, 10.53, 7.74], [6.55, 0.05, 6.87], [5.8, 8.68, 3.69], [5.48, 2.23, 9.54], [3.93, 4.21, 5.95], [2.63, 5.98, 8.27]], "O": [[9.75, 0.96, 8.49], [0.29, 9.33, 10.5], [6.85, 5.9, 8.4], [5.12, 4.03, 9.4], [1.01, 9.8, 7.18], [8.02, 1.05, 6.18], [4.64, 0.61, 6.87], [8.29, 3.63, 6.53], [8.85, 0.8, 3.55], [5.66, 10.08, 10.3], [0.66, 6.81, 0.79], [4.16, 6.69, 9.08], [6.52, 7.76, 9.97], [4.78, 6.74, 0.89], [5.81, 10.08, 5.12], [9.58, 8.46, 8.32], [9.42, 8.66, 5.71], [10.5, 3.48, 7.75], [6.1, 9.41, 1.98], [0.02, 5.77, 5.55], [4.85, 1.04, 3.09], [2.05, 1.59, 7.08], [5.54, 1.88, 0.79], [3.0, 6.02, 6.32], [6.99, 9.14, 7.66], [6.93, 4.87, 0.49], [2.7, 7.07, 3.22], [0.24, 1.06, 1.23], [1.82, 4.99, 9.7], [0.5, 9.97, 4.35], [8.18, 2.65, 1.5], [4.32, 2.52, 5.17], [3.5, 9.33, 0.7], [8.87, 6.44, 7.23], [8.72, 7.98, 0.18], [10.55, 3.86, 0.67], [8.28, 3.19, 9.42], [1.76, 3.92, 5.36], [3.86, 9.4, 3.63], [2.98, 1.14, 1.25], [9.17, 5.76, 9.75], [2.92, 4.79, 1.56], [2.86, 9.97, 5.76], [6.77, 1.54, 8.26], [3.56, 4.95, 4.16], [9.61, 3.74, 4.29], [7.09, 2.98, 3.97], [10.36, 1.88, 5.63], [1.3, 9.18, 2.16], [1.38, 7.69, 5.2], [7.56, 8.6, 4.09], [3.04, 4.02, 7.71], [9.85, 7.58, 3.17], [5.63, 4.81, 6.3], [1.78, 0.18, 9.38], [5.27, 4.31, 2.43], [2.36, 1.23, 4.23], [8.15, 0.3, 0.07], [5.37, 6.92, 3.65], [8.87, 9.59, 1.99], [8.53, 5.11, 2.26], [3.92, 1.48, 9.05], [0.74, 5.32, 3.08], [3.84, 9.11, 8.57], [7.95, 5.82, 4.86], [1.24, 7.13, 7.98]], "Ti": [[1.17, 0.68, 5.53], [7.07, 3.87, 2.39], [8.55, 2.18, 4.71], [0.09, 3.82, 5.89], [7.41, 9.31, 0.51], [5.8, 5.73, 9.94], [4.66, 0.24, 1.34], [4.64, 8.45, 10.1], [2.1, 8.78, 3.86], [8.71, 2.34, 7.93], [4.22, 5.94, 2.43], [1.66, 10.42, 0.79], [9.32, 9.24, 3.96], [4.12, 0.56, 4.88], [7.48, 5.29, 6.52], [8.28, 7.14, 8.96], [10.39, 7.52, 6.66], [9.07, 0.96, 1.58], [8.82, 4.33, 0.2], [1.2, 5.15, 1.12], [10.23, 8.2, 1.29], [0.03, 9.95, 8.72], [9.45, 5.66, 3.75], [1.85, 5.94, 4.58]]}}, "density": {"method": "The volume that VASP's r²SCAN+rVV10 gave after the learned potential's quench.", "known_error": "It was 4% from the measured density (root mean square) in 45 oxide glasses and dense films.", "g_per_cm3": 4.47}, "thermal_conductivity": {"method": "Calculated by the harmonic theory of Allen and Feldman, in r²SCAN+rVV10 without spin, by our plane-wave PAW DFT code. That relaxed the cell's atoms again at its volume, to 0.003 eV/Å, and found its force constants by perturbation theory, at 500 eV and Γ. They were interpolated to 4×4×4 wavevectors, with the long-ranged forces of the Born charges. A mode's diffusivity sums its couplings to the others by the heat flux, and we gave that sum's delta function a Gaussian's standard deviation of 1.2 meV, which is four spacings of the lower half of the modes. The modes have Bose–Einstein statistics, and the structure is frozen at every temperature. Anharmonicity, the long free paths of sound waves, any electrons' heat and a film's interfaces are left out.", "known_error": "It usually reads low, and it failed its check on films. For about 55 bulk oxide glasses at room temperature, it gave a median 0.8 of the measured value, and 0.65 to 1.1 for eight in ten. About a quarter of those were measured as diffusivities, which we multiplied by our own heat capacities. For 19 oxide and nitride films the median was 0.8 too, but that range was 0.5 to 1.6, and it predicted the changes between one laboratory's films no better than assuming none. In–Zn and In–Ga–Zn oxides read 0.45 to 0.75, and no oxide of Hf or Zr could be checked. Other temperatures are nearly unchecked, and the cold values can be much lower still, as Si₃N₄'s was at 100 K.", "at_300_k_w_per_m_k": 1.07, "along_x_y_and_z_at_300_k_w_per_m_k": [1.12, 1.04, 1.06], "by_temperature_w_per_m_k": {"100 K": 0.471, "150 K": 0.698, "200 K": 0.864, "250 K": 0.984, "300 K": 1.07, "400 K": 1.18, "500 K": 1.25, "600 K": 1.28}}, "dielectric_response": {"method": "Perturbation theory in r²SCAN+rVV10 by our DFT code, on a shifted 2×2×2 mesh, with the ions' part from the harmonic modes at Γ. One soft mode can dominate that part in a cell.", "known_error": "These weren't themselves checked against measurements. In 356 oxide cells both constants were a median 2% above those of a method in VASP, whose static constant erred by about 25% against measured oxides. That one was 1.6 to 1.8 times too high for five of nine films with much La or Zr, and only 0.4 to 0.6 of the four highest measured constants, those of Nb₂O₅, SrTa₂O₆, LaLuO₃ and a bismuth borate.", "electronic_dielectric_constant": 5.54, "static_dielectric_constant": 35.5, "mean_born_charges_e": {"Bi": 4.78, "Nb": 5.94, "O": -2.68, "Ti": 5.48}}, "run_times": ["r²SCAN+rVV10 relaxation, perturbation theory with a field and Allen–Feldman sums in our DFT code (98 atoms): 548 s on 16 vCPUs (AMD EPYC)."]}